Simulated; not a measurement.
{"formula": "Ge4Se3S", "space_group": "P-1", "property": "a dopant's or impurity's charge states, levels and formation energy", "of": {"defect": "interstitial Ni"}, "series": ["Guests between the atoms in Ge4Se3S (P-1)", "Ni between the atoms in different crystals"], "results": {"r²SCAN+rVV10": {"method": {"name": "r²SCAN+rVV10 supercell at one k-point, searched from several starting structures in PBEsol, corrected for its size, and set against HSE06's band edges, with the energies of the states that are stable or nearly so from a larger supercell of 144 atoms at four k-points", "program": "VASP 6.6.1 for the supercells and the alignment of the band edges, and our DFT code for the host's permittivities, gap in HSE06 and competing phases, with our own scripts for the search, the relaxations and the size correction", "known_error": "As it's run here, against 10 measured levels of interstitials (all in Si or Ge), this method was 0.08 eV off on average, or 7% of the gap (18% at worst), where guessing mid-gap is 27% off. Any that it didn't find in the gap (2) count as at its edge. That passed our mark. The tests of the method as it's run here weren't blind: the calculation, and our rules for which values count, were refined after results on those cases had been seen, though nothing was fitted to them. Formation energies were checked only for 8 interstitial 3d metals in Si, and were 0.43 eV (16%) from measured ones on average, and mostly too low.", "formation_energies": "They are VASP's, all raised by 0.05 eV, which is our DFT code's difference from it on single points at a charge of 0, each with its own elements. That is because VASP's PAW files here are lighter."}, "values": {"host_band_gap_in_HSE06_eV": 1.46, "stable_charges": [2, 1, 0], "further_charges_may_be_stable": true, "transition_levels": [{"charges": "+2/+1", "above_valence_band_eV": 0.24, "below_conduction_band_eV": 1.22}, {"charges": "+1/0", "above_valence_band_eV": 0.37, "below_conduction_band_eV": 1.09}], "formation_energy_with_fermi_level_at_valence_band_top_eV": {"+3": 0.97, "+2": 0.72, "+1": 0.95, "0": 1.32}, "formation_energy_with_fermi_level_in_mid_gap_eV": 1.32, "growth_for_these_energies": {"favours_the_defect": "most", "chemical_potentials_from_elements_at_0_K_eV": {"Ni": -0.74}, "in_equilibrium_with": ["the phases into which the crystal would decompose, in its place", "elemental Ge", "solid GeS₂ from the Materials Project", "solid NiGeS from our own calculations"]}, "unpaired_electrons": {"+2": null, "+1": 1, "0": 0}, "capture_of_a_carrier": {"check_of_the_relaxation_energy": {"method": "r²SCAN+rVV10 in VASP, on its own structures, corrected for each cell's size", "in_the_first_supercell_at_one_k_point_eV": 0.36, "in_144_atoms_with_four_k_points_eV": 0.43}, "charge_before": 1, "captures": "electron", "zero_phonon_line_eV": 1.09, "relaxation_energy_eV": 0.36, "mean_phonon_energy_meV": null, "huang_rhys_factor": null, "classical_barrier_to_nonradiative_capture_eV": null, "emission_peak_if_radiative_eV": 0.72, "emission_width_at_300_K_eV": 0.33}}, "bader_charges": {"method": "Bader's partition of r²SCAN+rVV10's density in our DFT code, on VASP's structures and spins, in units of e. They are usually much smaller than formal charges.", "by_the_cell's_charge": {"+2": {"guest": 0.39, "nearest_neighbours": [{"element": "Ge", "count": 3, "mean_charge": 0.71, "in_the_perfect_crystal": 0.7}, {"element": "Se", "count": 3, "mean_charge": -0.66, "in_the_perfect_crystal": -0.68}]}, "+1": {"guest": 0.22, "nearest_neighbours": [{"element": "Ge", "count": 3, "mean_charge": 0.7, "in_the_perfect_crystal": 0.7}, {"element": "Se", "count": 3, "mean_charge": -0.67, "in_the_perfect_crystal": -0.68}]}, "0": {"guest": 0.13, "nearest_neighbours": [{"element": "Ge", "count": 3, "mean_charge": 0.67, "in_the_perfect_crystal": 0.74}, {"element": "Se", "count": 1, "mean_charge": -0.68, "in_the_perfect_crystal": -0.68}, {"element": "S", "count": 2, "mean_charge": -0.85, "in_the_perfect_crystal": -0.86}]}}}, "second_code": {"method": "Our DFT code repeated the stable states in r²SCAN+rVV10 as single points on VASP's structures and spins, with its own PAW files and its own energies of the elements. It then searched each for a lower electronic state, with the spin free and the atoms held. The structures, the band edges, any change in a larger supercell and any hydrogen-like estimate are taken from the first calculation, so those aren't checked.", "levels_above_valence_band": {"(+2/+1)": {"VASP_eV": 0.24, "dft_eV": 0.27, "difference_as_percent_of_the_gap": 2.4}, "(+1/0)": {"VASP_eV": 0.37, "dft_eV": 0.41, "difference_as_percent_of_the_gap": 2.5}}, "formation_energy_from_the_elements_in_mid_gap": {"VASP_eV": 0.54, "dft_eV": 0.59, "difference_as_percent": 8.9}, "search_by_charge": {"+2": "It found no state more than 0.05 eV lower.", "+1": "It found no state more than 0.05 eV lower.", "0": "It found no state more than 0.05 eV lower."}}, "g0w0": {"method": "Our DFT code ran G₀W₀ from r²SCAN, without spin–orbit coupling, on the host's own cell, with a k-mesh of 3×3×2, and on the defect's closed shells, with the supercell's 64 sites and one k-point. A closed shell's quasiparticle gives the level with the atoms held, and our own code corrects that for the cell's size, taking its charge as a point. VASP's energy of the relaxation that follows is added where an electron leaves, and subtracted where one arrives. A level that takes several electrons at once is the mean of its steps. These levels weren't converged in the cell's size or checked against measurements, and a d or f level can depend strongly on the functional from which G₀W₀ starts.", "host's_gap_eV": 1.6, "levels": {"(+1/0)": {"r²SCAN+rVV10's_level_as_percent_of_HSE06's_gap": 25, "G₀W₀'s_level_above_its_valence_band_eV": 0.42, "as_percent_of_its_gap": 26, "steps": [{"from_charge": 0, "to_charge": 1, "G₀W₀'s_level_with_the_atoms_held_eV": 0.2, "r²SCAN+rVV10's_relaxation_energy_eV": 0.24, "change_in_a_larger_supercell_eV": -0.03}]}}}}, "HSE06": {"method": {"name": "HSE06 supercell at one k-point, with the atoms relaxed from where r²SCAN+rVV10 left them after a search in PBEsol, and also from where the other hybrid did, and corrected for its size, with r²SCAN+rVV10's changes of energy in a larger supercell of 144 atoms at four k-points", "program": "Our DFT code, after the semilocal runs in VASP 6.6.1, with our own scripts for the search, the relaxations and the size correction", "known_error": "As it's run here, against 9 measured levels of interstitials (all in Si or Ge), this method was 0.13 eV off on average, or 12% of the gap (28% at worst), where guessing mid-gap is 26% off. Any that it didn't find in the gap (2) count as at its edge. That missed our pass mark, since it lacked over a fifth of the levels. It gave no value for 1 more. The tests of the method as it's run here weren't blind: the calculation, and our rules for which values count, were refined after results on those cases had been seen, though nothing was fitted to them."}, "values": {"host_band_gap_eV": 1.46, "stable_charges": [2, 1, 0], "further_charges_may_be_stable": true, "transition_levels": [{"charges": "+2/+1", "above_valence_band_eV": 0.31, "below_conduction_band_eV": 1.15}, {"charges": "+1/0", "above_valence_band_eV": 0.89, "below_conduction_band_eV": 0.57}], "capture_of_a_carrier": {"check_of_the_relaxation_energy": {"method": "r²SCAN+rVV10 in VASP, on its own structures, corrected for each cell's size", "in_the_first_supercell_at_one_k_point_eV": 0.24, "in_144_atoms_with_four_k_points_eV": 0.25}, "charge_before": 0, "captures": "hole", "zero_phonon_line_eV": 0.89, "relaxation_energy_eV": 0.65, "mean_phonon_energy_meV": null, "huang_rhys_factor": null, "classical_barrier_to_nonradiative_capture_eV": null, "emission_peak_if_radiative_eV": null, "emission_width_at_300_K_eV": null}}}, "DD-RSH-CAM": {"method": {"name": "DD-RSH-CAM supercell at one k-point, with the atoms relaxed from where r²SCAN+rVV10 left them after a search in PBEsol, and also from where the other hybrid did, and corrected for its size, with r²SCAN+rVV10's changes of energy in a larger supercell of 144 atoms at four k-points", "program": "Our DFT code, after the semilocal runs in VASP 6.6.1, with our own scripts for the search, the relaxations and the size correction", "known_error": "As it's run here, against 9 measured levels of interstitials (all in Si or Ge), this method was 0.23 eV off on average, or 20% of the gap (54% at worst), and mostly too high, where guessing mid-gap is 26% off. Any that it didn't find in the gap (2) count as at its edge. That missed our pass mark, since it lacked over a fifth of the levels. It gave no value for 1 more. The tests of the method as it's run here weren't blind: the calculation, and our rules for which values count, were refined after results on those cases had been seen, though nothing was fitted to them."}, "values": {"host_band_gap_eV": 1.41, "stable_charges": [2, 1, 0], "further_charges_may_be_stable": true, "transition_levels": [{"charges": "+2/+1", "above_valence_band_eV": 1.0, "below_conduction_band_eV": 0.41}, {"charges": "+1/0", "above_valence_band_eV": 1.06, "below_conduction_band_eV": 0.36}]}}}, "formation_energy_from_the_elements_in_mid_gap": {"about": "The guest comes from its element at 0 K, and any atom that it replaces returns to its own, so no compound limits their chemical potentials. The Fermi level is in the middle of HSE06's gap, and each method has its own lowest charge there. The elements have r²SCAN's structures and magnetic orders in each method, but for weak moments and moves worth under 0.05 eV, and any change that r²SCAN found in a larger supercell is added in each. Unless it's noted otherwise, the r²SCAN and rev-vdW-DF2 values are VASP's, shifted by our DFT code's difference from it on single points in r²SCAN. The HSE06 value comes from the same code and supercells as its levels, with no dispersion forces. The rev-vdW-DF2 value comes from single points in VASP on r²SCAN's structures and spins, at each charge within 0.5 eV of the lowest in r²SCAN. HSE06's and rev-vdW-DF2's formation energies haven't been checked against measurements. The charge in mid-gap is 0 in r²SCAN+rVV10, +1 in HSE06, 0 in rev-vdW-DF2. HSE06's value rests on elemental Ni, and a hybrid is poorly suited to a magnetic metal.", "r²SCAN+rVV10": {"program": "VASP, shifted towards our DFT code", "charge": 0, "energy_eV": 0.59}, "HSE06": {"program": "our DFT code", "charge": 1, "energy_eV": 0.42, "by_charge_with_fermi_level_at_valence_band_top_eV": {"+2": -0.63, "+1": -0.32, "0": 0.58}}, "rev-vdW-DF2": {"program": "VASP, shifted towards our DFT code", "charge": 0, "energy_eV": 0.49}, "agreement": {"on_the_sign": "they agree", "spread_eV": 0.17, "spread_as_percent_of_the_mean_size": 34}}, "explaining_quantities": {"about": "These are for the first supercell, and the charges that came out stable, except those whose energy is only an estimate. Each functional relaxes from the last one's structure, and stops once it's predicted to gain under 8 meV more (16 in r²SCAN, after its first step), so distances may be a few hundredths of an Å off its own minimum, or still the last one's. One k-point can split bonds that should be equal, by as much as 6% for a soft centre in a narrow gap, and so a splitting of that size doesn't show a real distortion. A guest's move off its site may be false too. Orbitals are Kohn–Sham ones at the supercell's one k-point, which misses the band edges, and count from that functional's own valence-band top with no correction for the cell's charge, so they aren't transition levels. The nearest atoms needn't all be bonded.", "host_band_edges_on_r²SCAN+rVV10's_structure_with_the_mean_potentials_aligned": {"r²SCAN+rVV10": {"valence_band_top_eV": 0.0, "conduction_band_bottom_eV": 1.1}, "HSE06": {"valence_band_top_eV": -0.16, "conduction_band_bottom_eV": 1.3}}, "host_static_permittivity_in_r²SCAN_principal_values": [17.0, 17.6, 21.9], "r²SCAN+rVV10": {"moments_and_shares": "within VASP's atomic spheres", "by_charge": {"+2": {"is_settled": false, "nearest_atoms_Å": {"Ge": [2.31, 2.5, 2.61], "Se": [2.42, 2.51, 2.56]}, "largest_move_of_a_host_atom_Å": 0.45, "the_cell's_moment_μB": 2, "moment_on_the_guest_μB": 1.03, "highest_filled_orbital": {"eV": -0.09, "percent_on_the_guest": 11}, "lowest_empty_orbital": {"eV": 0.31, "percent_on_the_guest": 62}}, "+1": {"nearest_atoms_Å": {"Ge": [2.27, 2.5, 2.56], "Se": [2.38, 2.51, 2.54]}, "largest_move_of_a_host_atom_Å": 0.45, "the_cell's_moment_μB": 1, "moment_on_the_guest_μB": 0.55, "highest_filled_orbital": {"eV": 0.11, "percent_on_the_guest": 59}, "lowest_empty_orbital": {"eV": 0.64, "percent_on_the_guest": 49}}, "0": {"nearest_atoms_Å": {"S": [2.14, 2.64], "Ge": [2.34, 2.39, 2.4]}, "largest_move_of_a_host_atom_Å": 0.62, "the_cell's_moment_μB": 0, "highest_filled_orbital": {"eV": 0.1, "percent_on_the_guest": 19}, "lowest_empty_orbital": {"eV": 1.18, "percent_on_the_guest": 7}}}}, "HSE06": {"moments_and_shares": "Hirshfeld's and Voronoi's, in our DFT code", "by_charge": {"+2": {"nearest_atoms_Å": {"Ge": [2.35, 2.56, 2.64], "Se": [2.44, 2.55, 2.57]}, "largest_move_of_a_host_atom_Å": 0.44, "the_cell's_moment_μB": 2, "moment_on_the_guest_μB": 1.28, "highest_filled_orbital": {"eV": -0.15, "percent_on_the_guest": 3}, "lowest_empty_orbital": {"eV": 1.01, "percent_on_the_guest": 35}}, "+1": {"nearest_atoms_Å": {"Ge": [2.32, 2.58, 2.65], "Se": [2.41, 2.53, 2.57]}, "largest_move_of_a_host_atom_Å": 0.41, "the_cell's_moment_μB": 1, "moment_on_the_guest_μB": 0.81, "highest_filled_orbital": {"eV": -0.08, "percent_on_the_guest": 6}, "lowest_empty_orbital": {"eV": 1.52, "percent_on_the_guest": 5}}, "0": {"nearest_atoms_Å": {"S": [2.13], "Ge": [2.34, 2.38, 2.38]}, "largest_move_of_a_host_atom_Å": 0.61, "the_cell's_moment_μB": 0, "highest_filled_orbital": {"eV": 0.16, "percent_on_the_guest": 14}, "lowest_empty_orbital": {"eV": 1.56, "percent_on_the_guest": 3}}}}, "DD-RSH-CAM": {"moments_and_shares": "Hirshfeld's and Voronoi's, in our DFT code", "by_charge": {"+2": {"nearest_atoms_Å": {"Ge": [2.42, 2.67, 2.74], "Se": [2.47, 2.58, 2.59]}, "largest_move_of_a_host_atom_Å": 0.46, "the_cell's_moment_μB": 2, "moment_on_the_guest_μB": 1.72, "highest_filled_orbital": {"eV": -0.18, "percent_on_the_guest": 1}, "lowest_empty_orbital": {"eV": 1.44, "percent_on_the_guest": 5}}, "+1": {"nearest_atoms_Å": {"Ge": [2.34, 2.68, 2.78], "Se": [2.44, 2.56, 2.56]}, "largest_move_of_a_host_atom_Å": 0.38, "the_cell's_moment_μB": 1, "moment_on_the_guest_μB": 1.01, "highest_filled_orbital": {"eV": 0.04, "percent_on_the_guest": 18}, "lowest_empty_orbital": {"eV": 1.49, "percent_on_the_guest": 2}}, "0": {"nearest_atoms_Å": {"S": [2.28, 2.68], "Ge": [2.51, 2.6, 2.61], "Se": [2.73]}, "largest_move_of_a_host_atom_Å": 0.89, "the_cell's_moment_μB": 0, "moment_on_the_guest_μB": 1.48, "highest_filled_orbital": {"eV": 0.61, "percent_on_the_guest": 12}, "lowest_empty_orbital": {"eV": 1.39, "percent_on_the_guest": 5}}}}}, "structure": {"host": {"relaxed_in": "r²SCAN+rVV10", "relaxed_by": "our DFT code", "cell": {"a": 5.879, "b": 5.879, "c": 11.485, "alpha": 101.76, "beta": 102.22, "gamma": 100.71}, "sites": [["Ge", "2i", 0.1277, 0.246, 0.1248], ["Ge", "2i", 0.2418, 0.616, 0.6208], ["Ge", "2i", 0.2437, 0.8702, 0.3798], ["Ge", "2i", 0.3627, 0.2547, 0.8678], ["Se", "2i", 0.2075, 0.697, 0.1512], ["Se", "2i", 0.2975, 0.8064, 0.8498], ["Se", "2i", 0.3033, 0.2989, 0.3545], ["S", "2i", 0.1889, 0.2112, 0.6502]], "starting_structure": "an ordered model of a disordered alloy, made by putting other elements into a structure from the Materials Project or the Crystallography Open Database and relaxing it with the learned potential PET-OMat"}, "defect_in_r²SCAN+rVV10": {"supercell_vectors_Å": [[-11.759, 0.017, -0.021], [3.539, -2.952, -10.849], [-3.71, -11.548, 0.007]], "the_16_nearest_atoms_from_the_guest_by_charge_Å": {"+2, not settled": [["Ge", -1.44, 1.23, 1.33], ["Se", 1.04, -0.74, -2.05], ["Ge", -1.48, -1.06, -1.72], ["Se", -0.17, -2.08, 1.39], ["Se", 2.05, 0.66, 1.38], ["Ge", 0.79, 1.79, -1.73], ["Ge", 2.39, -1.89, 1.23], ["Se", -0.83, 0.76, 3.71], ["Se", -2.65, 2.27, -1.9], ["Se", -3.8, 0.73, 1.38], ["Se", -1.38, 3.65, 1.39], ["Ge", -3.57, -1.83, 1.17], ["Ge", 1.18, 3.92, 1.17], ["Se", -1.5, -3.53, -1.9], ["Se", 3.23, 2.23, -1.88], ["Ge", -0.78, -1.82, 3.93]], "+1": [["Ge", -1.45, 1.19, 1.29], ["Se", 0.92, -0.71, -2.08], ["Ge", -1.63, -0.98, -1.63], ["Se", -0.24, -2.09, 1.37], ["Se", 2.03, 0.7, 1.37], ["Ge", 0.69, 1.8, -1.69], ["Ge", 2.29, -1.84, 1.17], ["Se", -0.88, 0.76, 3.7], ["Se", -2.72, 2.28, -1.94], ["Se", -1.42, 3.63, 1.39], ["Se", -3.83, 0.74, 1.39], ["Ge", -3.62, -1.81, 1.14], ["Ge", 1.13, 3.92, 1.15], ["Se", -1.56, -3.52, -1.91], ["Se", 3.18, 2.23, -1.89], ["Ge", -0.82, -1.83, 3.9]], "0": [["S", 1.19, -0.94, 1.51], ["Ge", -1.36, 1.18, -1.48], ["Ge", -1.91, -0.95, 1.08], ["Ge", 0.61, 2.05, 1.08], ["S", -0.24, -2.07, -1.62], ["Se", 1.99, 0.75, -1.65], ["Ge", 2.18, -1.79, -1.39], ["Se", -2.74, 2.31, 1.53], ["Se", -0.9, 0.72, -3.9], ["S", -1.36, 3.55, -1.66], ["Se", -1.65, -3.49, 1.52], ["Ge", 1.15, -0.91, 3.88], ["Se", 3.15, 2.27, 1.51], ["Se", -3.81, 0.76, -1.63], ["Se", -2.11, -0.58, 3.61], ["Se", 0.23, 2.26, 3.63]]}}}, "notes": {"on all the methods": ["Charges from +4 to 0 were calculated, in a supercell of 64 atoms whose images lie 11.8 Å apart. There, at one mean-value k-point, away from Γ, VASP relaxed 195 defect structures with PBEsol, and then, with r²SCAN+rVV10, the best at each charge that the defect held. A relaxation stops, often at its first step in the second functional, once it is predicted to gain under 4 meV more in the first or 8 meV in the second (16 after its first step), and that gain is counted. One that runs out of steps may have up to 50 meV left. The size correction (after Kumagai and Oba) uses a static permittivity of 17 to 22 by axis. Of the structures in PBEsol, 96 began from random places, at charges of +3, +2, +1 and 0, and twelve of these came to no usable end. An earlier best structure at each such charge was also relaxed further in PBEsol, towards a tolerance of 0.2 meV. Where PBEsol left other forms near the best there, the lowest few were relaxed in r²SCAN+rVV10 too. Last, eight in PBEsol began from the best structure of a nearby charge, which led to a lower state at a charge of +1. That stage, with its finds carried to nearby charges, lowered the first supercell's own state by 0.05 eV at +1. Since the first supercell's size can decide between close structures, seven more of them, at charges of +2, +1 and 0, were relaxed in r²SCAN+rVV10 in a larger one too. So were three that came of relaxing a winner's structure at a nearby charge in the first supercell, at charges of +2, +1 and 0. For the charge +2 such a structure lies 0.15 eV (10% of HSE06's gap) below the earlier choice there, and about level with it in the first supercell. It takes that one's place in both cells, in another spin that lowers it further in the first. For the charge 0 such a structure lies 0.12 eV (8% of HSE06's gap) below the earlier choice there, and 0.05 eV below it in the first supercell. It takes that one's place in both cells. A structure that was replaced didn't go on to the hybrids, in which it could be the lower.", "Only its likeliest places and some random ones were calculated, so a lower one may have been missed.", "A guest that takes a host atom's site, and leaves that atom between the others, can count as this defect too, but the search often misses such forms. The values aren't compared with those of the two as separate defects, which may cost less.", "Only the nearest neighbours are listed, so longer bonds may be left out.", "Every value leaves out spin–orbit coupling, which in r²SCAN+rVV10 hardly changes the host's gap.", "The host was relaxed with its symmetry kept. On a coarser k-mesh that both codes took, VASP's gap with the supercell's PAW files differs from our DFT code's in HSE06 by −0.006 eV (−0.4%), and in DD-RSH-CAM by +0.026 eV (+1.8%).", "DD-RSH-CAM's share of exact exchange comes from the electronic permittivity in r²SCAN, and wasn't made self-consistent. Fitted to the screening in the random-phase approximation on r²SCAN's bands, its inverse range is 1.24 Å⁻¹.", "The search can still miss a lower structure. In 91 settled defects of a random sample, twelve further random starting structures at each charge that they held lowered the least energy at some Fermi level by over 0.1 eV in 11, in r²SCAN's first supercell. The median of those falls was 0.4 eV (17% of the gap), and the largest 1.9 eV. Counting unstable charges too, 27 of 424 states fell by over 0.1 eV. This record's search had one more round than was tested there, and how often that still misses a structure wasn't measured.", "At a charge of +1, the search's last stage replaced its earlier state, for a gain of under 0.5 eV. That earlier state could still be the lower in a larger supercell or a hybrid.", "To scale any error here, 0.1 eV is 6.9% of this crystal's gap in HSE06. The tests and other runs of ours that the methods' notes cite mostly used earlier builds of the programs."], "on r²SCAN+rVV10": ["Aligned by the mean electrostatic potential, HSE06's valence-band top lies 0.16 eV below r²SCAN+rVV10's, and its conduction-band bottom 0.19 eV above r²SCAN+rVV10's, whose gap is 1.10 eV with the supercell's settings. Unless it is said below, a deep level stays put while those edges move, so its depth changes by that edge's shift.", "With r²SCAN+rVV10, VASP also relaxed the states that are stable or nearly so in a larger supercell, of 144 atoms whose images lie 15.6 Å apart, and corrected them likewise. That changed their energies by −0.22 eV at +3, −0.11 eV at +2, −0.03 eV at +1 and −0.06 eV at 0. In that cell they and the perfect crystal were last relaxed with four k-points in place of one, which by itself changed their energies by up to 0.01 eV, except that a state with a trapped or a widely spread carrier kept one, and takes that change from a state without it. The results include those changes, while the structures and the relaxation that follows a capture are the first cell's. Any other charge takes the change of the nearest one that was repeated, or of that one's earlier structure where the larger cell chose another. Counting from the valence-band top, and with the structures that the larger cell chose, the first cell alone gave (+2/+1) at 0.15 eV; (+1/0) at 0.39 eV.", "At a charge of +2, with two unpaired electrons and 61% of the atoms' spin on one Ni, it has 3 Ge at 2.31 to 2.61 Å and 3 Se at 2.42 to 2.56 Å. At a charge of +1, with one unpaired electron and 63% of the atoms' spin on one Ni, it has 3 Ge at 2.27 to 2.56 Å and 3 Se at 2.38 to 2.54 Å. At a charge of 0, it has 2 S at 2.14 to 2.64 Å, 3 Ge at 2.34 to 2.40 Å and 1 Se at 2.70 Å.", "These energies put the crystal 31 meV per atom above its competing phases of other formulas, so it is taken as level with them, which narrows the chemical potentials' range or fixes them. From its element at 0 K, whatever else that would form, it costs 0.74 eV less.", "At a charge of +1 the defect can capture an electron from the conduction-band bottom, which frees 1.09 eV. The atoms then rearrange, by 46.2 amu^½ Å in mass-weighted distance, and give 0.36 eV to phonons, so the emission peaks at 0.72 eV. Of that relaxation, 0.04 eV is the correction for the cell's size, mostly for the ions' polarisation beyond it. The motion and its forces are only those within the cell. An atom moves by 1.5 Å or more, even to the nearest copy of the final structure. Any error in HSE06's gap passes into these energies. One pair of parabolas doesn't describe so long a move, so the phonons' energy, the Huang–Rhys factor and the barrier can't be trusted. This isn't the light of a transition within Ni's own d or f shells, which wasn't calculated. In our tests of an earlier version of this method in GaN, emission peaks were 0.15 to 0.9 eV too low, or 4 to 26% of its gap.", "Where Ni has a partly filled d or f shell, its levels are less sure, since r²SCAN misplaces such a shell. The spin isn't settled, since in the first supercell, with no unpaired electrons the charge of +2 lies only about 0.07 eV higher than with two. No run was made at a negative charge, since the search stops where PBEsol shows no level of the defect's own for more electrons, so such a state isn't ruled out. That near the valence-band top, and at so high a charge, (+2/+1) may not lie in the gap at all, given the error of the correction for the cell's size.", "At a charge of +4 and +3, where it isn't stable, the last carriers may be the band's own, which only so small a cell holds near the defect. The charge +1 is stable by only 0.07 eV, which is within this method's error, so it may not be stable at all.", "The chemical potentials rest on energies at 0 K in r²SCAN+rVV10, by our DFT code, of the elements, the host and any competing phases, each relaxed within its symmetry and searched for lower magnetic states in small cells. Those phases were picked from lists of known and predicted crystals by earlier calculations and learned potentials' estimates, so one may have been missed. Unmeasured cells that seem to be only the host with a little of the guest weren't counted.", "The potentials depend on a compound of which our lists have no measured structure. If it isn't really so stable, the defect would usually cost less."], "on HSE06": ["Our DFT code then relaxed the perfect cell and seven of the defect's structures in HSE06, on the same lattice but without dispersion forces. The perfect cell's atoms moved by up to 0.02 Å, which gained 0.02 eV, and the defect's structures were given the same moves beforehand. The valence-band top and the gap of 1.47 eV are HSE06's by our DFT code for the crystal's own cell, whose atoms were relaxed likewise, but on a k-mesh and with its symmetry kept. That widened the gap by 0.01 eV.", "At each structure's end our DFT code searched for a lower electronic state, with the net spin free. The atoms were held in that search, so it can miss a state that is lower only once they have moved. For the states that count it found none more than 0.03 eV lower.", "At a charge of 0 the defect was also relaxed from the structure and spin that it has in DD-RSH-CAM, which gave no clearly lower state that it holds tightly.", "With r²SCAN+rVV10, VASP also relaxed the states that are stable or nearly so in a larger supercell, of 144 atoms whose images lie 15.6 Å apart, and corrected them likewise. That changed their energies by −0.22 eV at +3, −0.11 eV at +2, −0.03 eV at +1 and −0.06 eV at 0. In that cell they and the perfect crystal were last relaxed with four k-points in place of one, which by itself changed their energies by up to 0.01 eV, except that a state with a trapped or a widely spread carrier kept one, and takes that change from a state without it. HSE06 wasn't run in that cell, and its energies at those charges are given the same changes. Any other charge takes the change of the nearest one that was repeated, or of that one's earlier structure where the larger cell chose another.", "As the Fermi level rises through the gap, the defect's charge goes from +2 to +1, then 0. (+2/+1) lies 0.31 eV above the valence-band top and 1.15 eV below the conduction-band bottom. (+1/0) lies 0.89 eV above the valence-band top and 0.57 eV below the conduction-band bottom. No negative state was found to be stable in the gap.", "Counting from the valence-band top, the study from r²SCAN+rVV10's energies, in HSE06's gap of 1.46 eV on r²SCAN's structure, has (+2/+1) at 0.24 eV; (+1/0) at 0.37 eV.", "At a charge of +2, with two unpaired electrons and 64% of the atoms' spin on one Ni, it has 3 Ge at 2.35 to 2.64 Å and 3 Se at 2.44 to 2.57 Å. At a charge of +1, with one unpaired electron and 79% of the atoms' spin on one Ni, it has 3 Ge at 2.32 to 2.65 Å and 3 Se at 2.41 to 2.57 Å. At a charge of 0, it has 2 S at 2.13 to 2.69 Å, 3 Ge at 2.34 to 2.38 Å and 1 Se at 2.72 Å.", "In HSE06 some of the charge is in a band at a charge of +4, so that state is left out.", "The defect's own relaxation in HSE06 gained 0.06 eV at +3, 0.04 eV at +2, 0.08 eV at +1 and 0.03 eV at 0.", "At a charge of 0 the defect can capture a hole from the valence-band top, which frees 0.89 eV. The atoms then rearrange, by 46.2 amu^½ Å in mass-weighted distance, and give 0.65 eV to phonons, so the emission peaks at 0.25 eV. Of that relaxation, 0.06 eV is the correction for the cell's size, mostly for the ions' polarisation beyond it. The motion and its forces are only those within the cell. An atom moves by 1.5 Å or more, even to the nearest copy of the final structure. Any error in HSE06's gap passes into these energies. One pair of parabolas doesn't describe so long a move, so the phonons' energy, the Huang–Rhys factor and the barrier can't be trusted. This isn't the light of a transition within Ni's own d or f shells, which wasn't calculated. By these energies so much of what the capture frees goes to phonons that it would hardly give light, so its peak and width are only for information. This hybrid's light, as it's calculated here, wasn't checked against measurement.", "Where Ni has a partly filled d or f shell, its levels are less sure, since its starting structures and spins come from semilocal functionals, and a hybrid too can misplace such a shell. No run was made at a negative charge, since the search stops where PBEsol shows no level of the defect's own for more electrons, so such a state isn't ruled out."], "on DD-RSH-CAM": ["Our DFT code then relaxed the perfect cell and seven of the defect's structures in DD-RSH-CAM, on the same lattice but without dispersion forces. The perfect cell's atoms moved by up to 0.02 Å, which gained 0.01 eV, and the defect's structures were given the same moves beforehand. The valence-band top and the gap of 1.41 eV are DD-RSH-CAM's by our DFT code for the crystal's own cell, whose atoms were relaxed likewise, but on a k-mesh and with its symmetry kept. That hardly changed the gap. DD-RSH-CAM's share of exact exchange falls from 100% at short range to 8% at long range, which is the inverse of the crystal's electronic permittivity, and is half way between at 0.4 Å.", "At each structure's end our DFT code searched for a lower electronic state, with the net spin free. The atoms were held in that search, so it can miss a state that is lower only once they have moved. At a charge of 0 the state that counts is that search's, with opposed moments and no net spin, and lies 1.11 eV below the state with no net spin from which the search began, which is part of its gain on relaxing.", "At a charge of 0 the defect was also relaxed from the structure and spin that it has in HSE06, which gave no clearly lower state that it holds tightly.", "With r²SCAN+rVV10, VASP also relaxed the states that are stable or nearly so in a larger supercell, of 144 atoms whose images lie 15.6 Å apart, and corrected them likewise. That changed their energies by −0.22 eV at +3, −0.11 eV at +2, −0.03 eV at +1 and −0.06 eV at 0. In that cell they and the perfect crystal were last relaxed with four k-points in place of one, which by itself changed their energies by up to 0.01 eV, except that a state with a trapped or a widely spread carrier kept one, and takes that change from a state without it. DD-RSH-CAM wasn't run in that cell, and its energies at those charges are given the same changes. Any other charge takes the change of the nearest one that was repeated, or of that one's earlier structure where the larger cell chose another.", "As the Fermi level rises through the gap, the defect's charge goes from +2 to +1, then 0. (+2/+1) lies 1.00 eV above the valence-band top and 0.41 eV below the conduction-band bottom. (+1/0) lies 1.06 eV above the valence-band top and 0.36 eV below the conduction-band bottom. No negative state was found to be stable in the gap.", "Counting from the valence-band top, the study from r²SCAN+rVV10's energies, in HSE06's gap of 1.5 eV, has (+2/+1) at 0.24 eV; (+1/0) at 0.37 eV. That puts (+2/+1) 1.22 eV and (+1/0) 1.09 eV below HSE06's conduction-band bottom.", "At a charge of +2, with two unpaired electrons and 85% of the atoms' spin on one Ni, it has 3 Ge at 2.42 to 2.74 Å and 3 Se at 2.47 to 2.59 Å. At a charge of +1, with one unpaired electron and 90% of the atoms' spin on one Ni, it has 3 Ge at 2.34 to 2.78 Å and 3 Se at 2.44 to 2.56 Å. At a charge of 0, it has 2 S at 2.28 to 2.68 Å, 3 Ge at 2.51 to 2.61 Å and 1 Se at 2.73 Å, and one S atom has moved 0.9 Å off its site.", "In DD-RSH-CAM some of the charge is in a band at a charge of +4 and +3, so those are left out.", "The defect's own relaxation in DD-RSH-CAM gained 0.24 eV at +2, 0.28 eV at +1 and 1.19 eV at 0.", "At a charge of +1 the defect can capture a hole from the valence-band top, which frees 1.00 eV. The atoms then move, by 2.7 amu^½ Å in mass-weighted distance, and give 0.22 eV to phonons, so the emission peaks at 0.78 eV. Of that relaxation, 0.05 eV is the correction for the cell's size, mostly for the ions' polarisation beyond it. The motion and its forces are only those within the cell. By the forces that set off that motion, the phonons' mean energy is 27 meV, and so the Huang–Rhys factor is 7.9. That makes the band 0.18 eV wide at half its height in the cold, and 0.26 eV at 300 K. The two states' parabolas cross 0.71 eV up, which is the classical barrier to capture without light. Any error in DD-RSH-CAM's gap passes into these energies. Stiff modes rule the phonons' mean energy, so the Huang–Rhys factor is a lower bound. This isn't the light of a transition within Ni's own d or f shells, which wasn't calculated. This hybrid's light, as it's calculated here, wasn't checked against measurement.", "Where Ni has a partly filled d or f shell, its levels are less sure, since its starting structures and spins come from semilocal functionals, and a hybrid too can misplace such a shell. No run was made at a negative charge, since the search stops where PBEsol shows no level of the defect's own for more electrons, so such a state isn't ruled out.", "The charge +1 is stable by only 0.03 eV, which is within this method's error, so it may not be stable at all."]}, "run_times": ["HSE06 single point, with a search for lower states, in our DFT code, 2 runs (64 to 65 atoms): 697 to 699 s each on 8 vCPUs (Intel Xeon).", "HSE06 relaxation, with a search for lower states, in our DFT code, 9 runs (64 to 65 atoms): 206 to 3,654 s each on 8 vCPUs (AMD EPYC, Intel Xeon).", "HSE06 band edges of the host in our DFT code, 2 runs (16 atoms): 40 to 44 s each on 16 vCPUs (Intel Xeon).", "HSE06 relaxation of the host's own cell in our DFT code (16 atoms): 236 s on 8 vCPUs (Intel Xeon).", "DD-RSH-CAM single point, with a search for lower states, in our DFT code, 2 runs (64 to 65 atoms): 449 to 1,426 s each on 8 vCPUs (AMD EPYC).", "DD-RSH-CAM relaxation, with a search for lower states, in our DFT code, 9 runs (64 to 65 atoms): 338 to 7,814 s each on 8 vCPUs (AMD EPYC, Intel Xeon).", "DD-RSH-CAM band edges of the host in our DFT code, 2 runs (16 atoms): 51 to 60 s each on 16 vCPUs (Intel Xeon).", "DD-RSH-CAM relaxation of the host's own cell in our DFT code (16 atoms): 495 s on 8 vCPUs (Intel Xeon).", "HSE06 single point of a reference in our DFT code (1 atoms): 94 s on 8 vCPUs (AMD EPYC).", "r²SCAN+rVV10 single point, with a search for lower states, in our DFT code, 4 runs (64 to 65 atoms): 57 to 245 s each on 8 vCPUs (AMD EPYC, Intel Xeon).", "r²SCAN+rVV10 single point of a reference in our DFT code (1 atoms): 5 s on 8 vCPUs (AMD EPYC).", "G₀W₀ of the host in our DFT code (16 atoms): 94 s on 16 vCPUs (Intel Xeon).", "G₀W₀ of a doped supercell in our DFT code (65 atoms): 302 s on 16 vCPUs (Intel Xeon)."]}